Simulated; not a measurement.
{"formula": "C12H12CuN2O2S", "space_group": "P-1", "property": "relaxed structure and formation energy", "method": {"name": "r²SCAN+rVV10", "program": "dft", "known_error": "On molecular and organic crystals with hydrogen in our tests, none with a Hubbard U, it put 14 formation energies 0.1 eV per atom below their measured enthalpies, and made volumes 5% too small, on average. Its competing phases and elements may have used any of our builds. Put on one zero, their energies agreed within 0.13 meV per atom in nine of ten, but about one magnetic run in fifty ended in another state."}, "notes": ["The hull is built from a list of measured and predicted phases of these elements, in the same method. Most of those were relaxed by a learned potential and then loosely by DFT, which in a few left the potential's cell as it was.", "In our tests the cohesive energies of 22 transition metals missed by 0.4 eV per atom on average, and a compound carries its elements' errors in proportion.", "The formation energy leaves out zero-point energy, which matters with so much hydrogen.", "The cohesive energy is relative to free atoms, and not to free molecules.", "An organic compound can lie far above the hull and still keep, since its bonds change only over high barriers.", "The groups are judged by their atoms' distances, and leave out bonds to metals.", "A label such as N1 counts that element's sites, in the structure's order.", "The formation energy is relative to N₂ molecules, H₂ molecules, fcc Cu, graphite, O₂ molecules and orthorhombic S₈.", "Our list of phases has no other structure of this formula, so none was compared.", "r²SCAN binds monovalent Cu in oxides too weakly against divalent Cu and the metal, by about 0.1 eV for each Cu atom in our test against measurement. So it makes Cu₂O unstable against CuO and Cu, though the real one is stable.", "Without a U, the gap in r²SCAN+rVV10 of a compound with moments on an open d shell can be several times too narrow.", "r²SCAN+rVV10 can choose the wrong magnetic order, or give one to a crystal that really has none."], "caution": "Some of these results are doubtful; see the notes after them.", "structure": {"cell": {"a": 7.216, "b": 7.85, "c": 11.735, "alpha": 76.93, "beta": 71.49, "gamma": 80.91}, "sites": [["N", "2i", 0.1193, 0.0856, 0.2071], ["N", "2i", 0.2484, 0.7597, 0.6609], ["H", "2i", 0.0532, 0.4427, 0.8], ["H", "2i", 0.0605, 0.4602, 0.5981], ["H", "2i", 0.1316, 0.579, 0.9804], ["H", "2i", 0.2131, 0.3221, 0.2004], ["H", "2i", 0.2226, 0.3166, 0.5033], ["H", "2i", 0.2883, 0.3658, 0.6261], ["H", "2i", 0.3039, 0.8393, 0.8647], ["H", "2i", 0.3761, 0.8212, 0.3453], ["H", "2i", 0.3993, 0.3613, 0.9792], ["H", "2i", 0.4282, 1.046, 0.3109], ["H", "2i", 0.4033, 0.1321, 0.8629], ["H", "2i", 0.4577, 0.9073, 0.4465], ["Cu", "2i", 0.0423, 0.9213, 0.6202], ["C", "2i", 0.0211, 0.805, 0.2113], ["C", "2i", 0.0258, 0.6713, 0.1515], ["C", "2i", 0.1225, 0.9559, 0.1466], ["C", "2i", 0.1297, 0.6849, 0.0263], ["C", "2i", 0.1673, 0.3445, 0.5954], ["C", "2i", 0.2159, 0.2245, 0.1475], ["C", "2i", 0.2247, 0.9679, 0.0201], ["C", "2i", 0.2259, 0.8295, 0.9611], ["C", "2i", 0.3213, 0.2458, 0.0233], ["C", "2i", 0.3238, 0.1186, 0.9596], ["C", "2i", 0.3666, 0.9381, 0.3843], ["C", "2i", 0.3717, 0.6582, 0.6897], ["O", "2i", 0.0742, 0.1924, 0.67], ["O", "2i", 0.1723, 0.9892, 0.448], ["S", "2i", 0.46, 0.4823, 0.2701]], "relaxed_in": "r²SCAN+rVV10", "before_relaxation": {"source": "a measured one from the Crystallography Open Database", "space_group": "P-1", "cell": {"a": 7.505, "b": 7.997, "c": 11.91, "alpha": 76.11, "beta": 71.83, "gamma": 82.06}, "sites": [["N", "2i", 0.115, 0.0851, 0.2094], ["N", "2i", 0.2358, 0.7669, 0.6671], ["H", "2i", 0.0381, 0.4143, 0.8042], ["H", "2i", 0.0724, 0.4267, 0.5976], ["H", "2i", 0.1246, 0.6063, 0.9963], ["H", "2i", 0.2102, 0.3065, 0.1903], ["H", "2i", 0.2272, 0.3143, 0.5197], ["H", "2i", 0.2585, 0.3606, 0.6325], ["H", "2i", 0.2935, 0.8418, 0.8878], ["H", "2i", 0.3495, 0.8031, 0.3814], ["H", "2i", 0.3844, 0.3454, 0.9915], ["H", "2i", 0.3861, 0.994, 0.312], ["H", "2i", 0.3915, 0.1349, 0.8877], ["H", "2i", 0.4269, 0.9263, 0.437], ["Cu", "2i", 0.0385, 0.9267, 0.6195], ["C", "2i", 0.0144, 0.8129, 0.2107], ["C", "2i", 0.0245, 0.6847, 0.1535], ["C", "2i", 0.1192, 0.9606, 0.1483], ["C", "2i", 0.125, 0.6958, 0.0337], ["C", "2i", 0.1669, 0.3329, 0.6], ["C", "2i", 0.2131, 0.2211, 0.1486], ["C", "2i", 0.2245, 0.9732, 0.0265], ["C", "2i", 0.2257, 0.8361, 0.9685], ["C", "2i", 0.3187, 0.2468, 0.0291], ["C", "2i", 0.3226, 0.1218, 0.9687], ["C", "2i", 0.3453, 0.9199, 0.3903], ["C", "2i", 0.3506, 0.6731, 0.6928], ["O", "2i", 0.0829, 0.1828, 0.6733], ["O", "2i", 0.1627, 0.9724, 0.4488], ["S", "2i", 0.4853, 0.464, 0.2692]]}}, "values": {"formation_energy_eV_per_atom": -0.106, "energy_above_hull_meV_per_atom": 250, "cohesive_energy_eV_per_atom": 4.87, "band_gap_eV": 1.81, "gap_is_direct": true, "least_direct_gap_eV": 1.81, "density_g_per_cm3": 1.69, "volume_Å3_per_atom": 10.19, "magnetic_order": "antiferromagnetic", "kind_of_order_is_decided_in_this_method": true, "net_moment_μB_per_formula_unit": 0.0, "covalent_groups_of_non_metals_per_formula_unit": {"C10H9NO": 1, "CNS": 1, "CH3O": 1}, "dimensions_of_bonding": 0, "is_polar": false, "nearest_neighbours_Å": {"H–C": 1.08, "N–C": 1.18, "C–O": 1.35, "C–C": 1.37, "C–S": 1.62, "N–Cu": 1.91}, "neighbours": {"N1": "2 C at 1.32 and 1.36 Å (119° apart) and 1 Cu at 1.98 Å", "N2": "1 C at 1.18 Å and 1 Cu at 1.91 Å (C–N–Cu 178°)", "H1, H2, H3, H4, H5, H6, H7, H8, H9, H10, H11 and H12": "1 C at 1.08 to 1.10 Å", "Cu": "2 N at 1.91 and 1.98 Å and 3 O (2 at 1.93 and 1 at 2.39 Å)", "C1": "1 O at 1.35 Å and 2 C at 1.38 and 1.42 Å", "C2, C4, C8, C9 and C10": "1 H at 1.08 to 1.09 Å and 2 C at 1.37 to 1.41 Å (C–C–C 119 to 122°)", "C3": "1 N at 1.36 Å and 2 C at 1.42 Å", "C5 and C11": "3 H at 1.09 to 1.10 Å and 1 O at 1.41 to 1.43 Å", "C6": "1 H at 1.08 Å, 1 N at 1.32 Å and 1 C at 1.40 Å (N–C–C 123°)", "C7": "3 C (2 at 1.41 and 1 at 1.42 Å)", "C12": "1 N at 1.18 Å and 1 S at 1.62 Å (N–C–S 180°)", "O1": "2 C at 1.35 and 1.43 Å (119° apart) and 1 Cu at 2.39 Å", "O2": "1 C at 1.41 Å and 2 Cu at 1.93 Å", "S": "1 C at 1.62 Å"}, "shortest_distances_of_other_pairs_Å": {"Cu–Cu": 3.02}, "lowest_mixture_of_other_formulas": [{"formula": "C", "share_of_atoms": 0.389}, {"formula": "NH3·H2O", "space_group": "Pbca", "share_of_atoms": 0.311, "formation_energy_eV_per_atom": -0.675}, {"formula": "(NH4)2S", "space_group": "Fm-3m", "share_of_atoms": 0.122, "formation_energy_eV_per_atom": -0.377, "structure_is_from": "OQMD"}, {"formula": "H2O", "space_group": "R-3", "share_of_atoms": 0.067, "formation_energy_eV_per_atom": -1.067, "structure_is_from": "the Materials Project"}, {"formula": "CH4", "space_group": "I-43m", "share_of_atoms": 0.056, "formation_energy_eV_per_atom": -0.258, "structure_is_from": "the Materials Project"}, {"formula": "Cu3S2", "space_group": "P-42_1m", "share_of_atoms": 0.056, "formation_energy_eV_per_atom": -0.267, "structure_is_by_analogy": true}], "energy_above_that_mixture_meV_per_atom": 250}, "measured": ["Measured at an unlisted temperature: a = 7.505 Å, b = 7.997 Å, c = 11.910 Å, α = 76.11°, β = 71.83° and γ = 82.06° (Deng et al., Acta Crystallographica C, 2020; COD 2022159). The relaxed volume is 7.1% smaller. In the measured cell, the relaxed fractional coordinates put every atom but H within 0.23 Å of its measured place, and every H within 0.56 Å. A measured place of H is often rough, above all where it was found with X-rays, which hardly see H and put it too near the atom that it is bonded to. One C atom's nearest N in the measured crystal lies at 1.13 Å, and in the relaxed one those two lie 1.18 Å apart. Either the calculation or the measurement may be at fault, since published coordinates are often much less sure than the cell."], "notes_on_the_results": {"notes": ["DFT reaches this structure both by itself and after a learned potential has taken the relaxation's first steps. No distortion of lower symmetry was looked for, except any that an order of spins or orbitals brings, so the crystal may be unstable against one.", "Some of its opposed spins lie within one molecule or ion, so they may only be paired there, with no long-range order.", "Its volume ends 7% smaller than in the measured structure from which it began. The calculation leaves out thermal and zero-point expansion.", "Through its 2 N and 3 O, Cu shares an edge with 1 Cu. That count leaves out C and S.", "The strongest bonds, judged by their lengths, form separate Cu₂C₂₄O₄N₄H₂₄S₂ groups, and the shortest contact between those is H–H at 2.30 Å. Between atoms other than H it is C–C at 3.17 Å.", "The band gap is direct, at the zone-boundary point k = (0.5, 0, 0.5). The valence bands are as high at the zone-boundary point k = (0.5, 0, 0), to within 0.01 eV. The conduction bands are as low at the zone-boundary point k = (0.5, 0.5, 0.5), to within 0.01 eV. Here k is in the reciprocal axes of the conventional cell."]}, "run_times": {"relaxation_and_ground_state": ["The learned potential PET-MAD, first guess at the structure, which DFT may not use (60 atoms): 60 s on 4 vCPUs (AMD EPYC).", "r²SCAN+rVV10 single point, 34 runs: from 8 s (60 atoms, 12 k-points, light settings) to 1.9 min (120 atoms, 36 k-points, spin-polarised, light settings) on 16 vCPUs (Intel Xeon), summing to 22 min.", "r²SCAN+rVV10 relaxation, 6 runs (60 atoms, spin-polarised): from 49 s (36 k-points, 2 steps) to 3.9 min (32 k-points, 15 steps) on 16 vCPUs (Intel Xeon), summing to 14 min.", "r²SCAN+rVV10 single point with band energies, 2 runs (60 atoms, 75 k-points, spin-polarised): 4.4 min (bands at 82 k-points) and 4.7 min (bands at 67 k-points) on 16 vCPUs (Intel Xeon).", "Together these used 12 vCPU-hours."]}}